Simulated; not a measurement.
{"formula": "Sc8FeGa2", "space_group": "C2/m", "property": "a calculation that gave no result", "of": {"calculation": "magnetocrystalline anisotropy", "settings": {"functional": "r2SCAN", "self-consistent": false}}, "method": {"name": "magnetocrystalline anisotropy, for the crystal as relaxed in r²SCAN", "program": "dft"}, "notes": ["The remaining notes are on the crystal's structure and ground state.", "r²SCAN puts the magnetic metals Cr, Fe and Co too low in energy beside many of their compounds, so one that has been made can seem unstable, most of all where that element is among its competing phases.", "r²SCAN can give a metal moments that are too large, or that the real one lacks, and can choose the wrong order."], "structure": {"cell": {"a": 15.894, "b": 4.893, "c": 6.354, "beta": 112.9}, "sites": [["Sc", "4i", 0.0981, 0, 0.4162], ["Sc", "4i", 0.1486, 0, 0.9338], ["Sc", "4i", 0.304, 0, 0.7353], ["Sc", "4i", 0.4871, 0, 0.2224], ["Fe", "2a", 0, 0, 0], ["Ga", "4i", 0.3224, 0, 0.3114]], "relaxed_in": "r²SCAN", "starting_structure": "a calculated one from the Alexandria database"}, "ground_state": {"method": "r²SCAN", "program": "dft", "energy_above_hull_meV_per_atom": 66, "magnetic_order": "ferrimagnetic"}, "notes_on_the_results": {"notes": ["The anisotropy is not settled, since the spins' response to spin–orbit coupling could not be solved."]}, "run_times": {"this_calculation": ["r²SCAN single point with force-theorem magnetic anisotropy, stopped by an error (11 atoms, 243 k-points, spin-polarised): 1.9 min on 16 vCPUs (Intel Xeon)."]}}